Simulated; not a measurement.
{"formula": "La3AgSiS7", "space_group": "P6_3", "property": "point defect", "of": {"defect": "P on Si's site"}, "method": {"name": "r²SCAN supercell at one k-point, searched from several starting structures in PBEsol, corrected for its size, and set against HSE06's band edges", "program": "VASP 6.6.1, with our DFT code for the band edges and the permittivity, and pydefect 0.10.1 for the correction"}, "notes": ["Charges from +1 to −3 were calculated, in a supercell of 48 atoms whose images lie 10.5 Å apart. There, at one mean-value k-point, away from Γ, VASP relaxed 23 defect structures with PBEsol, and then, with r²SCAN, the best at each charge that the defect held. A relaxation stops, often at its first step in the second functional, once it is predicted to gain under 4 meV more in the first or 8 meV in the second, and that gain is counted. One that runs out of steps may have up to 50 meV left. The size correction (after Kumagai and Oba) uses a static permittivity of 14.9 to 15.6 by axis.", "The remaining notes are on the crystal's structure and ground state.", "r²SCAN puts Cu's and Ag's filled d levels too high, so such a compound's gap is typically 0.6 to 1.1 eV too narrow, and can close."], "caution": "Some of these results are doubtful; see the notes after them.", "structure": {"cell": {"a": 10.497, "c": 5.817}, "sites": [["Ag", "2a", 0, 0, 0], ["La", "6c", 0.121, 0.3596, 0.0363], ["Si", "2b", "1/3", "2/3", 0.6251], ["S", "2b", "1/3", "2/3", 0.2638], ["S", "6c", 0.0868, 0.2637, 0.5243], ["S", "6c", 0.1194, 0.5935, 0.7659]], "relaxed_in": "r²SCAN", "starting_structure": "a measured one from the Crystallography Open Database"}, "values": {"host_band_gap_eV": 2.8, "stable_charges": [1, -1, -3], "further_charges_may_be_stable": true, "transition_levels": [{"charges": "+1/-1", "above_valence_band_eV": 2.23, "below_conduction_band_eV": 0.57}, {"charges": "-1/-3", "above_valence_band_eV": 2.61, "below_conduction_band_eV": 0.19}], "formation_energy_with_fermi_level_at_valence_band_top_eV": {"+1": -1.46, "-1": 3.0, "-2": 5.89, "-3": 8.22}, "formation_energy_with_fermi_level_in_mid_gap_eV": -0.06, "growth_for_these_energies": {"favours_the_defect": "most", "chemical_potentials_from_elements_at_0_K_eV": {"P": -0.08, "Si": -1.85}, "in_equilibrium_with": ["elemental Ag", "solid La₂S₃ from the Materials Project", "solid LaPS₄ from the Materials Project"]}, "capture_of_a_carrier": {"charge_before": -3, "captures": "hole", "zero_phonon_line_eV": 2.33, "relaxation_energy_eV": 0.65, "mean_phonon_energy_meV": 26, "huang_rhys_factor": 24.7, "classical_barrier_to_nonradiative_capture_eV": 1.09, "emission_peak_if_radiative_eV": 1.68, "emission_width_at_300_K_eV": 0.45}}, "ground_state": {"method": "r²SCAN", "program": "our DFT code", "energy_above_hull_meV_per_atom": 0, "magnetic_order": "none"}, "notes_on_the_results": {"notes": ["Aligned by the mean electrostatic potential, HSE06's valence-band top lies 0.38 eV below r²SCAN's, and its conduction-band bottom 0.16 eV above r²SCAN's, whose gap is 2.26 eV with the supercell's settings. Unless it is said below, a deep level stays put while those edges move, so its depth changes by that edge's shift.", "The level (+1/−1) is where those two charges cross, but the charge 0 may be stable between them, since the search for a trapped electron found only one that has at most a quarter of its orbital on any one atom, and whose depth this method can't give. Such a carrier can still be a small polaron that one atom shares with its neighbours. By r²SCAN or r²SCAN+rVV10, with the self-interaction taken out, most that we examined had over two thirds of their orbital on seven atoms. The charge of −1 may not be stable at all, since the state at a charge of 0 may lie lower. The level (−1/−3) takes more than one electron at once (negative U), and there the charge −2 lies 0.28 eV higher.", "At a charge of +1, it has 4 S at 2.02 to 2.06 Å, where Si had 4 S at 2.10 to 2.14 Å. At a charge of −1, it has 3 S at 2.07 to 2.14 Å, where Si had 4 S at 2.10 to 2.14 Å (of which 1 S is now 3.71 Å away), and lies 1.2 Å off the site, and one S atom has moved 0.8 Å off its site. At a charge of −3, it has 2 S at 2.06 to 2.16 Å, where Si had 4 S at 2.10 to 2.14 Å (of which 2 S are now 3.75 to 4.06 Å away), and lies 1.9 Å off the site, and one S atom has moved 1.1 Å off its site.", "At a charge of −3 the defect can capture a hole from the valence-band top, which frees 2.33 eV. The atoms then move, by 6.0 amu^½ Å in mass-weighted distance, and give 0.65 eV to phonons, so the emission peaks at 1.68 eV. Of that relaxation, 0.15 eV is the correction for the cell's size, mostly for the ions' polarisation beyond it. The motion and its forces are only those within the cell. By the forces that set off that motion, the phonons' mean energy is 26 meV, and so the Huang–Rhys factor is 25. That makes the band 0.31 eV wide at half its height in the cold, and 0.45 eV at 300 K. The two states' parabolas cross 1.1 eV up, which is the classical barrier to capture without light. Any error in HSE06's gap passes into these energies. This capture is at the level (−2/−3), 2.33 eV above the valence-band top and 0.47 eV below the conduction-band bottom. That isn't among the levels above, since the state at a charge of −2 misses being stable by 0.28 eV where it comes nearest. In that state, with one unpaired electron and 63% of the atoms' spin on one P and one S, it has 2 S at 2.06 to 2.12 Å, where Si had 4 S at 2.10 to 2.14 Å (of which 2 S are now 2.84 to 3.85 Å away), and lies 1.5 Å off the site, and one S atom has moved 0.9 Å off its site. Stiff modes rule the phonons' mean energy, so the Huang–Rhys factor is a lower bound. In our tests in GaN, this method's emission peaks were 0.15 to 0.9 eV too low.", "Much of the conduction-band bottom lies on La, whose 4f levels r²SCAN misplaces, so the defect's levels are less sure than usual. That near the conduction-band bottom, and at so high a charge, (−1/−3) may not lie in the gap at all, given the error of the correction for the cell's size.", "These further numbers aren't settled. A state at a charge of 0 isn't counted, since a carrier might trap itself more deeply. If it is counted, then by r²SCAN's own states, at +1, 0, −1, −2 and −3, the metastable (+1/0) lies 0.21 eV below the conduction-band bottom. At a charge of 0 the search for a trapped electron found one that is bound by 0.42 eV, but only 23% of it lies on its leading atom. The distortion that traps the electron costs 0.64 eV, so that its light would peak at 1.74 eV.", "With the Fermi level less than 1.46 eV above the valence-band top, or less than 0.06 eV below the conduction-band bottom, its energy is below zero, so it would form until it had pushed the Fermi level back.", "Only the nearest neighbours are listed, so longer bonds may be left out. HSE06 often makes so wide a gap too narrow, by a few tenths of an eV or, in the widest, by over 2 eV, so levels may lie further from one edge or both than is given, and one just inside the true gap may be missed. The edges' error also passes into the formation energies of charged states, and of those with a shallow or localised carrier."], "on_the_method": {"known_error": "Twenty donors' levels were 0.15 eV from measured ones on average, but the seven deeper than 0.1 eV were 0.4 off and the worst 1.4; formation energies were 0.5 eV off for Schottky and Frenkel pairs, nearly all in halides, and a like calculation of neutral oxygen vacancies was 0.8 eV off."}}, "run_times": {"this_property": ["Our DFT code, r²SCAN single point (24 atoms, 36 k-points): 22 s on 4 vCPUs (AMD EPYC).", "Our DFT code, HSE06 single point with band energies (24 atoms, 36 k-points, bands at 2 k-points): 3.0 min on 32 vCPUs (AMD EPYC).", "Our DFT code, r²SCAN single point with band energies (24 atoms, 45 k-points, bands at 4 k-points): 31 s on 4 vCPUs (AMD EPYC).", "Our DFT code, r²SCAN DFPT Γ-point phonons, permittivity and Born charges with their ground state (24 atoms, 45 k-points, further k-points of its own for the field's response): 2.6 min on 16 vCPUs (AMD EPYC).", "pydefect, finite-size charge corrections, 29 runs: 2 to 4 s each on 4 vCPUs (AMD EPYC), summing to 66 s.", "Its runs, timed or not, include those on the perfect crystal, and any on an element, but not those behind its hull of competing phases."]}}